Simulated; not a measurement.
{"formula": "AcI2Cl", "space_group": "Cmcm", "property": "orbital make-up of the electronic states", "method": {"name": "r²SCAN+rVV10, with Löwdin's projections of the states", "program": "our DFT code", "known_error": "In our tests on 61 crystals, our DFT code and VASP agreed within 0.05 eV on a centre and 1 point on a share nine times in ten, but another choice of orbitals often changes a share by 10 to 60% of itself, and typically moves a centre by 0.1 eV, or by 0.3 for an early metal's d and 0.7 for a metal's p."}, "notes": ["Our DFT code projects the states on free atoms' orbitals, made orthogonal by Löwdin's method, and our own script averages over energy, so counts and shares are approximate.", "A shell's centre is the mean energy of the middle 80% of its filled states, over all its element's atoms, and its marks are the means around their 10% and 90% points. Its count includes its share of the bonds, so a formally empty shell has one too.", "Energies are from the valence-band top, and states are counted down to −12 eV, or −17 for Ac 6d, I 5p and Cl 3p. A shell may have gaps between its marks, so its centre is a mean and needn't be a level. Weight in a distant band can pull a mark far out, and the centre too.", "The shares of the highest filled and the lowest empty state are means over any states that are degenerate with them. Those within 0.3 eV can differ, since a flatter band nearby can outweigh that state.", "The rest of the states lies in shells that aren't named, such as most elements' outer s, or in no orbital, as between the atoms. Most metals' empty p shells aren't projected on, so their neighbours' counts and shares take in part of that weight.", "The d shell of Ac is wide enough to take in part of the neighbours' states, so its weight in the filled states can be too high.", "The f shell of Ac is empty in the free atom, so its count is mixed in from other states, and its weight in the filled states depends much on the projection.", "r²SCAN puts the empty f levels of Ac too low, so their share of the lowest empty states can be too high.", "These states are calculated without spin–orbit coupling, which would split I 5p.", "The remaining notes are on the crystal's structure and ground state.", "The gap of a halide in r²SCAN+rVV10 is typically 25 to 35% too narrow, by our tests.", "With spin–orbit coupling a gap in r²SCAN+rVV10 is usually too narrow, so it needn't be nearer the real one than the gap without."], "structure": {"cell": {"a": 4.454, "b": 13.826, "c": 10.103}, "sites": [["Ac", "4c", 0, 0.2373, 0.25], ["I", "8f", 0, 0.1354, 0.5622], ["Cl", "4c", 0, 0.6037, 0.25]], "relaxed_in": "r²SCAN+rVV10", "starting_structure": "a calculated one from the Alexandria database"}, "values": {"filled_shells": {"Ac 6d": {"electrons_per_atom": 1.7, "centre_eV": null, "lower_mark_eV": null, "upper_mark_eV": -0.8}, "Ac 5f": {"electrons_per_atom": 0.5, "centre_eV": -2.18, "lower_mark_eV": -9.2, "upper_mark_eV": -0.5}, "I 5p": {"electrons_per_atom": 5.2, "centre_eV": -1.28, "lower_mark_eV": -2.7, "upper_mark_eV": -0.3}, "Cl 3p": {"electrons_per_atom": 5.4, "centre_eV": -2.46, "lower_mark_eV": -3.1, "upper_mark_eV": -1.3}}, "shares_within_0.3_eV_of_the_valence_band_top_percent": {"I 5p": 88, "Cl 3p": 5, "Ac 6d": 3, "Ac 5f": 2, "the rest": 2}, "shares_within_0.3_eV_of_the_conduction_band_bottom_percent": {"Ac 6d": 76, "I 5p": 6, "Ac 5f": 5, "Cl 3p": 5, "the rest": 9}, "shares_of_the_highest_filled_state_percent": {"I 5p": 93, "Ac 5f": 3, "Ac 6d": 2, "the rest": 1}, "shares_of_the_lowest_empty_state_percent": {"Ac 6d": 77, "Cl 3p": 5, "Ac 5f": 5, "I 5p": 4, "the rest": 9}}, "ground_state": {"method": "r²SCAN+rVV10", "program": "our DFT code", "energy_above_hull_meV_per_atom": 41, "magnetic_order": "none"}, "notes_on_the_results": {"notes": ["Part of Ac 6d lies far down, among the s bands, which pull its lower mark down to −12.4 eV, and can pull its centre too, which comes out at −3.49 eV, so neither is given as a value."]}, "run_times": {"this_property": ["Our DFT code, r²SCAN+rVV10 single point with density of states (8 atoms, 108 k-points, 1,014-point k-mesh for the density of states): 28 s on 16 vCPUs (AMD EPYC)."]}}